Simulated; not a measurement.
{"material": "amorphous SiO₂/largely crystalline HfO₂ with an oxide layer of 75% Te and 25% Ga", "family": "dipole layers between amorphous silica and largely crystalline hafnia", "design": {"dopant": "Ga", "codopant": "Te", "share": 75}, "added_cations_1e14_per_cm2": {"Ga": 1.81, "Te": 5.44}, "method": "Learned potentials made this structure. NEP89 quenched the two films, and PET-MAD relaxed them, and then, with every mass set to 25 u, melted the middle of the stack at 5000 K, held it at 3200 K for 4.5 ps, cooled it to 1400 K in 9 ps and then to 100 K, and relaxed it. r²SCAN at 500 eV (PAW, Γ point, dipole correction) then relaxed it for up to 12 steps, towards 0.12 eV/Å. Atoms tagged 0 stayed where the potentials put them, and those tagged 2 moved as one body. The undoped stacks' and crystalline oxides' values were calculated beforehand in the DFT code, with the same PAW files. A threshold shift is the vacuum step of a blank, which is the same stack with a layer of HfO₂, less this stack's.", "check_against_measurements": "This method missed its check: for six elements, differences between mean shifts were 0.32 V off, where 0.25 was allowed and predicting no change gives 0.44. That supports a large change's direction, and not its size. The other quantities are unchecked. No measured shift was compared for Ga. No measured shift was compared for Te.", "limits": "There is no silicon channel, gate metal or fixed charge, and the layer was put at the interface by hand. The potentials have no explicit long-range electrostatics. PET-MAD's energies favour large dipoles more than r²SCAN's do, so it probably exaggerates differences between layers. The slab's free faces can set its gap. The melt's height is fixed by an assumed volume for each oxide, which the added thickness mostly repeats.", "note": "This is one small glass. Its step scatters from glass to glass by 0.6 to 1.2 V, depending on the layer, so only the mean of many is a prediction. A state's shares are as the DFT code divides it among the atoms, and another division would give other shares.", "zero_of_the_shifts": "The blank only adds HfO₂ to HfO₂, which should shift nothing, yet its vacuum step lies 0.26 ± 0.05 V from that of the stack with no layer, for an unknown cause. So the zero of these shifts is unsure by about that much, and those from the blank were mostly more negative than the measured ones.", "threshold_shift_of_all_cells_V": {"mean": -0.64, "standard_error": 0.068, "cells": 127, "mean_from_the_stack_with_no_layer": -0.374}, "r2SCAN": {"vacuum_step_hafnia_less_silica_eV": -0.747, "slab_gap_eV": 3.769, "highest_filled_state_shares": {"O": 0.95, "Si": 0.0, "Hf": 0.05, "Te": 0.0, "Ga": 0.0}, "lowest_empty_state_shares": {"O": 0.49, "Si": 0.01, "Hf": 0.02, "Te": 0.46, "Ga": 0.01}, "threshold_shift_V": -0.269, "largest_force_left_eV_per_angstrom": 0.061, "dopants": {"Ga": {"effective_coordination_number": 3.97, "oxygen_bond_angstrom": 1.836, "share_of_its_oxygens_on_Si": 0.25, "share_of_its_oxygens_on_Hf": 0.38}, "Te": {"effective_coordination_number": 3.5, "oxygen_bond_angstrom": 1.944, "share_of_its_oxygens_on_Si": 0.33, "share_of_its_oxygens_on_Hf": 0.33}}, "Si_O_Si_bridges": 42, "oxygens_on_one_Si": 12, "O_O_bonds": 0}, "structure_from_the_learned_potentials": {"cell_angstrom": [10.5, 10.5, 30.0], "elements": "O Si O O O Si Si Si Si O O Si O O O O Si O O O O O O Si O Si O O O O O Si O O O O Si O O Si O O Si O Si Si O O O Si Si Si Si O Si Si O Si O O O Si Si O O O O O O O O O O Hf O O O Hf Hf Hf O O O Hf O O O O Hf Hf Hf Hf O Hf Hf O O O O O Hf Hf O O O Hf Hf Hf O O O O O O O Hf O O O O O O O Hf O O Hf Hf Hf O O Hf O O O O Hf O O O O O O Hf O O Te Ga O Te O O Te O O O O O Te Te O Te O Ga O O O", "tags": "10011101111111000001100011010111011110101011100001010001110100000111000122221112212121111111212211222121222122221112111221121212211122112211221211111111111111111111111", "positions_angstrom": [[4.433, 1.509, 11.96], [4.524, 10.298, 6.008], [1.972, 4.996, 6.554], [3.364, 0.068, 9.997], [8.96, 4.265, 13.356], [1.224, 2.076, 12.266], [3.104, 3.962, 7.124], [7.912, 5.99, 17.451], [6.072, 7.742, 10.452], [0.661, 7.93, 10.899], [8.384, 10.393, 12.515], [1.374, 6.971, 12.017], [4.452, 2.41, 9.511], [7.518, 4.747, 11.156], [4.598, 0.019, 7.646], [3.506, 0.895, 5.344], [0.924, 6.164, 7.019], [7.426, 4.479, 6.401], [9.435, 8.549, 8.718], [3.444, 9.113, 15.031], [7.082, 8.366, 11.545], [1.912, 10.171, 6.949], [0.801, 6.593, 8.588], [9.848, 1.529, 6.352], [8.751, 7.389, 17.38], [7.194, 9.36, 12.818], [3.828, 8.836, 5.784], [3.773, 3.928, 19.017], [4.62, 3.964, 6.457], [2.004, 1.268, 13.44], [2.165, 2.26, 10.939], [10.31, 7.428, 9.576], [3.237, 8.404, 8.302], [10.444, 1.263, 11.747], [6.488, 0.959, 18.649], [4.616, 4.589, 10.907], [3.582, 1.578, 10.574], [7.57, 10.186, 7.601], [7.254, 5.483, 16.049], [2.565, 8.672, 6.828], [2.318, 7.862, 13.069], [9.697, 3.078, 6.759], [7.771, 3.721, 12.366], [7.687, 8.536, 14.138], [3.944, 5.837, 11.675], [2.15, 1.126, 6.228], [9.974, 0.565, 7.665], [9.91, 5.659, 6.635], [6.497, 2.114, 6.988], [4.64, 4.018, 9.414], [7.138, 0.727, 6.418], [8.903, 0.945, 11.417], [8.919, 4.444, 7.107], [8.658, 4.427, 8.725], [4.135, 9.626, 8.931], [8.014, 5.498, 9.829], [5.457, 8.96, 9.583], [10.5, 4.672, 13.66], [6.092, 4.233, 8.603], [2.403, 6.009, 11.208], [2.488, 2.455, 7.123], [8.942, 10.105, 8.483], [6.124, 3.7, 7.06], [1.508, 7.546, 6.345], [8.492, 1.073, 5.573], [6.837, 6.63, 9.532], [8.727, 0.31, 9.937], [9.28, 6.401, 10.244], [3.309, 4.565, 8.589], [6.03, 0.002, 5.472], [0.724, 1.404, 5.495], [6.502, 3.662, 13.349], [3.621, 2.641, 22.838], [5.371, 3.758, 23.119], [0.124, 5.168, 22.637], [5.364, 5.129, 24.588], [5.488, 6.396, 20.732], [7.147, 0.054, 20.484], [7.133, 5.09, 20.407], [7.124, 1.175, 24.228], [7.122, 10.418, 22.646], [7.052, 2.311, 16.072], [1.87, 10.379, 24.6], [5.389, 2.581, 19.373], [7.118, 7.892, 22.829], [6.736, 6.321, 18.56], [1.969, 9.269, 20.948], [0.09, 9.371, 19.051], [1.866, 8.218, 19.213], [3.655, 0.184, 20.591], [10.41, 5.038, 20.265], [2.1, 2.692, 19.119], [3.609, 5.169, 22.637], [6.372, 3.865, 15.294], [8.875, 3.757, 23.122], [8.868, 5.132, 24.589], [5.347, 3.911, 21.035], [5.308, 7.424, 14.443], [8.876, 10.379, 24.598], [5.372, 10.38, 24.602], [5.369, 9.01, 23.129], [3.754, 5.224, 20.55], [3.618, 10.417, 22.645], [9.869, 2.427, 16.286], [0.124, 2.642, 22.839], [3.615, 6.42, 24.222], [1.872, 3.759, 23.125], [10.498, 0.3, 20.527], [0.123, 10.42, 22.641], [0.117, 7.894, 22.832], [5.375, 2.322, 24.648], [1.864, 7.572, 24.652], [8.875, 3.975, 20.984], [6.183, 10.024, 16.007], [5.428, 1.253, 20.908], [3.622, 1.172, 24.228], [3.902, 5.647, 13.296], [8.727, 6.406, 20.396], [5.312, 9.194, 20.99], [1.874, 2.322, 24.656], [5.369, 7.57, 24.65], [8.782, 1.197, 20.425], [0.492, 1.363, 18.606], [7.116, 6.422, 24.218], [1.841, 1.396, 20.711], [7.114, 5.168, 22.633], [5.374, 7.858, 19.366], [8.869, 9.01, 23.125], [0.123, 1.171, 24.229], [2.256, 2.307, 16.755], [5.812, 10.12, 13.172], [9.056, 8.042, 19.291], [7.125, 2.643, 22.835], [8.865, 7.572, 24.649], [4.855, 8.075, 17.192], [1.836, 4.209, 20.846], [1.867, 9.01, 23.126], [3.617, 7.893, 22.838], [0.763, 4.123, 18.517], [6.859, 3.763, 18.97], [1.868, 5.13, 24.599], [8.872, 2.322, 24.655], [8.922, 9.25, 21.024], [0.117, 6.424, 24.222], [4.813, 7.129, 11.268], [0.364, 6.098, 12.938], [0.039, 0.776, 16.848], [10.305, 4.114, 16.908], [3.347, 6.835, 19.453], [3.925, 0.143, 13.241], [9.006, 4.905, 17.936], [0.887, 3.536, 12.89], [3.38, 7.131, 14.566], [3.795, 9.333, 19.043], [8.083, 2.318, 11.627], [0.478, 6.841, 19.51], [3.685, 1.409, 18.927], [7.156, 8.909, 19.19], [6.627, 8.193, 15.716], [3.0, 2.861, 15.132], [8.845, 0.0, 17.132], [3.737, 9.657, 16.956], [0.324, 4.789, 15.249], [7.194, 0.787, 16.984], [4.251, 1.343, 14.758], [4.468, 3.842, 15.864], [2.087, 8.747, 17.251]]}, "structure_after_r2SCAN": {"cell_angstrom": [10.5, 10.5, 30.0], "elements": "O Si O O O Si Si Si Si O O Si O O O O Si O O O O O O Si O Si O O O O O Si O O O O Si O O Si O O Si O Si Si O O O Si Si Si Si O Si Si O Si O O O Si Si O O O O O O O O O O Hf O O O Hf Hf Hf O O O Hf O O O O Hf Hf Hf Hf O Hf Hf O O O O O Hf Hf O O O Hf Hf Hf O O O O O O O Hf O O O O O O O Hf O O Hf Hf Hf O O Hf O O O O Hf O O O O O O Hf O O Te Ga O Te O O Te O O O O O Te Te O Te O Ga O O O", "tags": "10011101111111000001100011010111011110101011100001010001110100000111000122221112212121111111212211222121222122221112111221121212211122112211221211111111111111111111111", "positions_angstrom": [[4.507, 1.43, 11.897], [4.524, 10.298, 6.008], [1.972, 4.996, 6.554], [3.345, 0.052, 9.979], [8.974, 4.202, 13.292], [1.279, 1.986, 12.207], [3.104, 3.962, 7.124], [7.99, 5.554, 17.254], [6.076, 7.716, 10.417], [0.65, 7.886, 10.911], [8.472, 10.332, 12.501], [1.386, 6.892, 11.985], [4.471, 2.382, 9.455], [7.509, 4.711, 11.128], [4.598, 0.019, 7.646], [3.506, 0.895, 5.344], [0.924, 6.164, 7.019], [7.426, 4.479, 6.401], [9.435, 8.549, 8.718], [3.556, 8.963, 14.907], [7.137, 8.339, 11.454], [1.912, 10.171, 6.949], [0.801, 6.593, 8.588], [9.848, 1.529, 6.352], [8.856, 6.926, 17.194], [7.284, 9.28, 12.76], [3.828, 8.836, 5.784], [3.824, 3.427, 18.833], [4.62, 3.964, 6.457], [2.089, 1.156, 13.349], [2.225, 2.256, 10.903], [10.301, 7.421, 9.577], [3.237, 8.404, 8.302], [10.53, 1.147, 11.662], [6.572, 0.486, 18.471], [4.636, 4.54, 10.884], [3.625, 1.555, 10.54], [7.57, 10.186, 7.601], [7.29, 5.115, 15.858], [2.565, 8.672, 6.828], [2.341, 7.752, 13.037], [9.697, 3.078, 6.759], [7.798, 3.654, 12.306], [7.766, 8.368, 14.013], [3.949, 5.793, 11.619], [2.15, 1.126, 6.228], [9.974, 0.565, 7.665], [9.91, 5.659, 6.635], [6.497, 2.114, 6.988], [4.643, 3.991, 9.392], [7.138, 0.727, 6.418], [8.969, 0.889, 11.397], [8.919, 4.444, 7.107], [8.658, 4.427, 8.725], [4.135, 9.626, 8.931], [8.002, 5.488, 9.819], [5.449, 8.951, 9.58], [10.522, 4.551, 13.61], [6.092, 4.233, 8.603], [2.418, 5.979, 11.122], [2.488, 2.455, 7.123], [8.942, 10.105, 8.483], [6.124, 3.7, 7.06], [1.508, 7.546, 6.345], [8.492, 1.073, 5.573], [6.824, 6.605, 9.486], [8.713, 0.279, 9.928], [9.264, 6.396, 10.231], [3.309, 4.565, 8.589], [6.03, 0.002, 5.472], [0.724, 1.404, 5.495], [6.509, 3.48, 13.244], [3.692, 2.087, 22.64], [5.442, 3.204, 22.922], [0.195, 4.614, 22.44], [5.435, 4.575, 24.391], [5.564, 5.869, 20.53], [7.217, -0.457, 20.292], [7.211, 4.566, 20.198], [7.195, 0.621, 24.031], [7.192, 9.864, 22.449], [7.146, 1.965, 15.912], [1.941, 9.824, 24.403], [5.433, 2.076, 19.193], [7.189, 7.338, 22.632], [6.832, 5.866, 18.381], [2.031, 8.719, 20.748], [0.158, 8.853, 18.84], [1.936, 7.712, 18.995], [3.71, -0.32, 20.426], [10.48, 4.542, 20.129], [2.144, 2.206, 18.951], [3.68, 4.615, 22.44], [6.373, 3.507, 15.189], [8.945, 3.202, 22.925], [8.938, 4.577, 24.392], [5.418, 3.383, 20.84], [5.357, 7.272, 14.268], [8.947, 9.825, 24.401], [5.442, 9.825, 24.405], [5.439, 8.455, 22.932], [3.83, 4.719, 20.356], [3.689, 9.863, 22.448], [10.044, 2.018, 16.033], [0.194, 2.088, 22.642], [3.685, 5.866, 24.025], [1.942, 3.205, 22.928], [10.573, -0.239, 20.331], [0.194, 9.865, 22.444], [0.188, 7.339, 22.635], [5.446, 1.768, 24.451], [1.934, 7.018, 24.455], [8.94, 3.447, 20.773], [6.249, 9.7, 15.865], [5.488, 0.724, 20.722], [3.693, 0.618, 24.031], [3.875, 5.529, 13.221], [8.803, 5.891, 20.243], [5.396, 8.656, 20.804], [1.945, 1.767, 24.458], [5.44, 7.015, 24.453], [8.864, 0.664, 20.227], [0.561, 0.861, 18.384], [7.187, 5.868, 24.021], [1.894, 0.864, 20.527], [7.185, 4.614, 22.436], [5.454, 7.353, 19.184], [8.94, 8.456, 22.928], [0.194, 0.616, 24.032], [2.352, 1.915, 16.626], [5.924, 10.081, 13.109], [9.135, 7.519, 19.124], [7.196, 2.089, 22.638], [8.935, 7.018, 24.452], [4.954, 7.717, 16.988], [1.915, 3.672, 20.669], [1.938, 8.456, 22.928], [3.688, 7.338, 22.641], [0.806, 3.641, 18.363], [6.86, 3.288, 18.732], [1.939, 4.576, 24.402], [8.943, 1.768, 24.458], [9.001, 8.722, 20.831], [0.188, 5.87, 24.025], [4.834, 7.091, 11.25], [0.412, 5.978, 12.904], [0.137, 0.348, 16.606], [10.352, 3.692, 16.759], [3.425, 6.333, 19.257], [4.045, 0.021, 13.14], [9.016, 4.42, 17.762], [0.9, 3.417, 12.84], [3.432, 6.998, 14.493], [3.874, 8.838, 18.885], [8.185, 2.277, 11.564], [0.558, 6.332, 19.34], [3.73, 0.905, 18.76], [7.235, 8.421, 18.991], [6.702, 7.895, 15.551], [3.018, 2.644, 15.057], [8.942, -0.382, 16.888], [3.849, 9.331, 16.87], [0.349, 4.567, 15.194], [7.306, 0.435, 16.812], [4.33, 1.208, 14.647], [4.483, 3.604, 15.797], [2.21, 8.373, 17.063]]}, "run_times": ["melt and quench of 2 cells with the learned potential PET-MAD, 64 runs (167 atoms): 2,304 to 5,700 s each on 4 vCPUs (AMD EPYC, Intel Xeon).", "r²SCAN relaxation, 128 runs (167 atoms): 124 to 1,288 s each on 16 vCPUs (AMD EPYC, Intel Xeon).", "HSE06 single point, 3 runs (167 atoms): 437 to 602 s each on 16 vCPUs (AMD EPYC)."]}